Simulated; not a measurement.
{"formula": "CoSb3", "space_group": "Im-3", "property": "the electronic and static permittivities, Born charges and optical vibrations at Γ", "method": {"name": "the dielectric response, starting from the crystal as relaxed in r²SCAN+D4", "program": "our DFT code", "as_run": ["Our DFT code calculated the response to a field by perturbation theory in r²SCAN, and the vibrations at Γ from displacements in r²SCAN+D4, for the relaxed crystal."], "in_general": "Perturbation theory gives the electronic permittivity and, except in most magnets, the Born charges. Where it can't take the ground state's functional, another stands in. Harmonic vibrations give the ions' part. Against measurements, r²SCAN's electronic permittivity was typically 5% off (HSE06's 2%), at worst 31% high or 66% low, and the top frequency 3%. Across 120 crystals, r²SCAN's static permittivity was typically 4% off below 20, and 21% above. Our DFT code gives the electrons' response and force constants. A repeat uses VASP. Our own scripts take slopes where runs give only forces or Berry phases, impose symmetry and sum rules, find the modes, and apply Gonze and Lee's formulas.", "caveats": ["In our tests r²SCAN's ε∞ was 7% above measurement in GaAs, but 29% in Cu₂O, whose band edge has d states."]}, "notes": ["Our DFT code calculated the response to a field by perturbation theory in r²SCAN, and the vibrations at Γ from displacements in r²SCAN+D4, for the relaxed crystal."], "caution": "Some of these results are doubtful; see the notes after them.", "values": {"electronic_permittivity": null, "static_permittivity": null, "refractive_index": null, "birefringence": null, "lowest_optical_vibration_at_Γ_in_cm⁻¹": null, "highest_vibration_at_Γ_without_the_longitudinal_shift_in_cm⁻¹": null, "highest_vibration_at_Γ_with_the_longitudinal_shift_in_cm⁻¹": null}, "structure": {"cell": {"a": 9.02}, "sites": [["Co", "8c", 0.25, 0.25, 0.25], ["Sb", "24g", 0, 0.1586, 0.3339]], "relaxed_in": "r²SCAN+D4", "starting_structure": "a measured one from the Crystallography Open Database"}, "notes_on_the_results": {"notes": ["This tool's values are printed only as calculated, and are too unsure to count as results. The response to a field didn't converge with the k-points. Our DFT code puts the error of ε∞ at 2.6.", "Electronic permittivity ε∞, with the ions held: 26.21. Well below the gap and above the vibrations, the mean gives a refractive index of 5.120. In r²SCAN, whose gaps are usually too narrow, the least direct gap is only 0.47 eV, so the index and the figures that follow from it may be too large. In our tests r²SCAN's ε∞ was 7% above measurement in GaAs, but 29% in Cu₂O, whose band edge has d states.", "Born charges in e, as means over directions: Co −5.92 (principal values −6.39, −6.39 and −4.96), Sb +1.97 (principal values +1.59, +1.60 and +2.72).", "Static permittivity, with the ions free and the cell held: 33.4. Of the 7.23 that the ions add to the mean, 2.98 comes from the vibration at 248 cm⁻¹ (kinetic energy 87% Co and 13% Sb), 1.62 from that at 123 cm⁻¹ (90% Sb) and 1.47 from that at 274 cm⁻¹ (85% Co and 15% Sb). The polar vibrations' mean frequency, weighted by what each adds and taken over inverse squares, is 190 cm⁻¹. That leaves out those under 123 cm⁻¹, which together add only 0.08.", "Optical vibrations at Γ, without the longitudinal shift, run from 83 to 274 cm⁻¹, and number 45. The lowest one's kinetic energy is 98% Sb, and the highest one's 85% Co and 15% Sb. With the field that a long polar wave brings, the highest frequency in any direction is 288 cm⁻¹."], "on_the_method": {"caveats": ["This tool's values are printed only as calculated, and are too unsure to count as results.", "In r²SCAN, whose gaps are usually too narrow, the least direct gap is only 0.47 eV, so the index and the figures that follow from it may be too large."]}}, "run_times": {"this_calculation": ["Our DFT code, r²SCAN+D4 finite-difference Γ-point phonons with their ground state (16 atoms, 5×5×5 k-mesh): 3.9 min on 16 vCPUs (AMD EPYC).", "Our DFT code, r²SCAN DFPT permittivity and Born charges with their ground state, 2 runs (16 atoms): 3.8 min (5×5×5 k-mesh, 10×10×10 k-mesh for the field's response in a reduced basis) and 7.1 min (8×8×8 k-mesh, 12×12×12 k-mesh for the field's response in a reduced basis) on 16 vCPUs (AMD EPYC).", "Together these used 4.0 vCPU-hours."]}}